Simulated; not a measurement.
{"material": "amorphous SiO₂/largely crystalline HfO₂ with an oxide layer of 50% Rb and 50% Tb", "family": "dipole layers between amorphous silica and largely crystalline hafnia", "design": {"dopant": "Rb", "codopant": "Tb", "share": 50}, "added_cations_1e14_per_cm2": {"Rb": 3.63, "Tb": 3.63}, "method": "Learned potentials made this structure. NEP89 quenched the two films, and PET-MAD relaxed them, and then, with every mass set to 25 u, melted the middle of the stack at 5000 K, held it at 3200 K for 4.5 ps, cooled it to 1400 K in 9 ps and then to 100 K, and relaxed it. r²SCAN in our DFT code at 500 eV (PAW, Γ point, dipole correction) then relaxed it for up to 12 steps, towards 0.12 eV/Å. Atoms tagged 0 stayed where the potentials put them, and those tagged 2 moved as one body. The undoped stacks' and crystalline oxides' values were calculated beforehand in our DFT code, with the same PAW files. A threshold shift is the vacuum step of a blank, which is the same stack with a layer of HfO₂, less this stack's. The learned potential is poor for open 4f shells, so it melted Y in place of Tb, and only the DFT relaxation tells the two apart. There Tb is trivalent, with its 4f electrons held in the core, so their levels are left out of the gap.", "check_against_measurements": "This method missed its check: for six elements, differences between mean shifts were 0.32 V off, where 0.25 was allowed and predicting no change gives 0.44. That supports a large change's direction, and not its size. The other quantities are unchecked. No measured shift was compared for Rb. No measured shift was compared for Tb.", "limits": "There is no silicon channel, gate metal or fixed charge, and the layer was put at the interface by hand. The potentials have no explicit long-range electrostatics. PET-MAD's energies favour large dipoles more than r²SCAN's do, so it probably exaggerates differences between layers. The slab's free faces can set its gap. The melt's height is fixed by an assumed volume for each oxide, which the added thickness mostly repeats.", "note": "This is one small glass. Its step scatters from glass to glass by 0.6 to 1.2 V, depending on the layer, so only the mean of many is a prediction. A state's shares are as our DFT code divides it among the atoms, and another division would give other shares.", "caution": "Some of these results are doubtful; see the notes after them.", "zero_of_the_shifts": "The blank only adds HfO₂ to HfO₂, which should shift nothing, yet its vacuum step lies 0.26 ± 0.05 V from that of the stack with no layer, for an unknown cause. So the zero of these shifts is unsure by about that much, and those from the blank were mostly more negative than the measured ones.", "threshold_shift_of_all_cells_V": {"mean": -1.155, "standard_error": 0.095, "cells": 125, "mean_from_the_stack_with_no_layer": -0.887}, "r2SCAN": {"vacuum_step_hafnia_less_silica_eV": -0.639, "slab_gap_eV": 3.559, "highest_filled_state_shares": {"Si": 0.06, "O": 0.92, "Hf": 0.0, "Tb": 0.0, "Rb": 0.01}, "lowest_empty_state_shares": {"Si": 0.0, "O": 0.4, "Hf": 0.6, "Tb": 0.0, "Rb": 0.0}, "threshold_shift_V": -0.602, "largest_force_left_eV_per_angstrom": 0.072, "dopants": {"Rb": {"effective_coordination_number": 6.8, "oxygen_bond_angstrom": 2.98, "share_of_its_oxygens_on_Si": 0.82, "share_of_its_oxygens_on_Hf": 0.18}, "Tb": {"effective_coordination_number": 5.5, "oxygen_bond_angstrom": 2.282, "share_of_its_oxygens_on_Si": 0.63, "share_of_its_oxygens_on_Hf": 0.47}}, "Si_O_Si_bridges": 41, "oxygens_on_one_Si": 14, "O_O_bonds": 0}, "structure_from_the_learned_potentials": {"cell_angstrom": [10.5, 10.5, 29.0], "elements": "Si Si O O O O Si Si O Si Si Si O O Si O O O O O Si Si Si O Si Si O O Si Si O Si O O O O O Si Si O O O O O O O O O O O Si O Si O O O Si O O O Si O O O O O O O O Si Si O O O O O Hf Hf Hf O O O Hf O O O O O Hf O Hf O Hf O O O O Hf O O Hf O Hf Hf Hf O O Hf Hf O Hf O O O O O Hf O O O O O Hf Hf Hf O Hf O Hf O O O O O O Hf O O O O O Hf O Hf O O O Tb Rb O O O Rb Rb Tb Rb O Tb Tb O", "tags": "1110111010001000001010101001111100010000111001100100101001011110011001011121111112121222212121211222122211121122221211122121211222111122222211211111111111111111", "positions_angstrom": [[1.926, 10.425, 12.335], [8.098, 1.097, 9.041], [1.987, 5.778, 9.453], [2.651, 1.291, 7.082], [3.176, 3.068, 15.089], [8.378, 9.801, 12.113], [4.721, 7.282, 16.594], [8.625, 1.405, 5.973], [8.172, 7.054, 12.424], [2.862, 2.906, 7.013], [1.826, 6.92, 8.366], [10.411, 3.842, 5.923], [3.535, 7.796, 17.652], [6.499, 3.457, 7.246], [7.624, 4.631, 7.29], [4.256, 3.054, 6.092], [7.015, 5.874, 6.467], [8.949, 10.359, 5.55], [4.426, 5.686, 16.398], [7.37, 8.236, 5.425], [9.398, 0.533, 11.768], [3.783, 0.12, 7.12], [2.135, 4.126, 9.667], [3.461, 9.398, 6.089], [7.551, 8.418, 11.763], [7.291, 8.768, 8.631], [8.755, 1.414, 7.616], [9.113, 4.637, 13.42], [8.312, 3.36, 12.75], [7.162, 3.899, 10.011], [6.99, 3.098, 13.562], [4.469, 4.249, 11.764], [2.096, 7.242, 5.22], [6.136, 8.044, 7.741], [7.091, 1.838, 5.487], [4.422, 0.911, 14.629], [9.135, 4.276, 6.836], [0.604, 6.722, 5.707], [6.324, 7.329, 6.277], [3.176, 3.6, 8.472], [2.386, 1.347, 12.987], [0.318, 10.47, 12.245], [7.162, 2.333, 9.533], [7.843, 4.937, 8.854], [9.776, 2.42, 5.341], [7.568, 8.147, 10.117], [1.636, 8.364, 9.123], [1.421, 3.504, 6.506], [3.222, 7.095, 7.543], [8.186, 3.961, 11.235], [3.409, 7.758, 6.064], [8.639, 8.682, 7.672], [8.383, 6.111, 13.803], [4.869, 7.239, 5.556], [3.845, 8.179, 10.656], [10.0, 7.893, 5.442], [8.78, 8.806, 6.023], [2.449, 10.343, 10.792], [7.026, 10.352, 8.879], [5.675, 4.161, 10.621], [3.571, 2.034, 13.89], [4.631, 5.528, 12.734], [0.74, 3.475, 9.823], [5.224, 0.85, 6.896], [3.758, 9.966, 8.581], [4.479, 2.961, 12.82], [3.084, 4.107, 11.006], [0.204, 5.249, 5.086], [0.657, 6.54, 7.324], [2.94, 9.146, 9.775], [5.748, 2.313, 6.374], [9.205, 0.787, 10.173], [6.067, 2.788, 16.343], [5.952, 2.47, 20.125], [7.889, 2.566, 23.908], [1.655, 6.524, 16.184], [7.662, 6.141, 18.223], [7.158, 2.273, 17.918], [4.966, 7.761, 19.671], [0.985, 9.624, 20.317], [0.871, 2.647, 20.298], [2.639, 6.071, 23.902], [10.134, 7.897, 19.794], [10.33, 2.569, 23.851], [9.02, 5.392, 17.007], [7.891, 6.065, 23.903], [2.632, 9.57, 23.906], [10.284, 7.822, 21.894], [9.035, 7.818, 23.481], [5.986, 7.411, 17.687], [6.448, 9.566, 22.381], [8.394, 0.953, 16.948], [9.036, 0.815, 23.483], [0.916, 6.146, 20.29], [7.561, 4.313, 22.091], [6.171, 9.424, 20.238], [0.498, 0.558, 18.103], [3.782, 0.817, 23.481], [5.034, 0.816, 21.896], [7.564, 0.814, 22.095], [5.147, 4.37, 19.672], [5.035, 7.815, 21.894], [3.782, 7.819, 23.478], [3.785, 4.318, 23.483], [10.114, 1.089, 19.831], [9.0, 6.079, 19.697], [2.718, 10.315, 16.692], [1.199, 6.071, 22.375], [9.493, 9.869, 17.382], [6.278, 6.158, 20.174], [6.449, 6.065, 22.38], [7.562, 7.817, 22.093], [5.034, 4.316, 21.898], [10.286, 0.817, 21.895], [4.486, 8.013, 15.167], [10.331, 6.07, 23.848], [2.789, 5.532, 17.791], [3.241, 1.073, 18.933], [3.854, 3.8, 18.228], [2.312, 7.821, 22.087], [2.314, 0.82, 22.089], [6.72, 4.342, 18.378], [6.448, 2.563, 22.381], [10.219, 6.949, 16.441], [1.196, 9.57, 22.376], [5.79, 0.821, 18.051], [4.936, 0.546, 19.835], [10.326, 9.57, 23.85], [1.199, 2.569, 22.378], [2.637, 2.57, 23.907], [10.499, 9.028, 15.857], [3.795, 6.015, 19.527], [8.778, 7.905, 17.723], [8.968, 2.653, 19.193], [5.073, 9.566, 23.848], [9.036, 4.314, 23.478], [5.079, 2.566, 23.855], [5.081, 6.07, 23.854], [7.884, 9.566, 23.914], [2.313, 4.319, 22.091], [3.688, 9.286, 19.876], [10.418, 4.422, 19.699], [10.285, 4.315, 21.893], [2.215, 9.798, 18.591], [9.096, 1.9, 12.621], [9.531, 6.87, 14.615], [7.001, 5.886, 14.573], [5.558, 4.285, 14.783], [0.134, 3.146, 15.746], [9.104, 9.783, 19.45], [1.066, 4.566, 18.106], [6.11, 8.743, 12.354], [5.107, 0.88, 10.859], [9.964, 5.916, 10.531], [4.01, 1.731, 16.825], [6.986, 0.309, 14.56], [0.787, 8.191, 18.196], [4.32, 7.732, 12.723], [2.244, 8.716, 15.443], [2.477, 9.158, 13.218]]}, "structure_after_r2SCAN": {"cell_angstrom": [10.5, 10.5, 29.0], "elements": "Si Si O O O O Si Si O Si Si Si O O Si O O O O O Si Si Si O Si Si O O Si Si O Si O O O O O Si Si O O O O O O O O O O O Si O Si O O O Si O O O Si O O O O O O O O Si Si O O O O O Hf Hf Hf O O O Hf O O O O O Hf O Hf O Hf O O O O Hf O O Hf O Hf Hf Hf O O Hf Hf O Hf O O O O O Hf O O O O O Hf Hf Hf O Hf O Hf O O O O O O Hf O O O O O Hf O Hf O O O Tb Rb O O O Rb Rb Tb Rb O Tb Tb O", "tags": "1110111010001000001010101001111100010000111001100100101001011110011001011121111112121222212121211222122211121122221211122121211222111122222211211111111111111111", "positions_angstrom": [[1.958, 10.517, 12.26], [8.101, 1.096, 9.037], [1.99, 5.782, 9.444], [2.651, 1.291, 7.082], [3.279, 3.257, 14.881], [8.41, 9.83, 12.07], [4.903, 7.502, 16.396], [8.625, 1.405, 5.973], [8.292, 7.086, 12.349], [2.862, 2.906, 7.013], [1.826, 6.92, 8.366], [10.411, 3.842, 5.923], [3.727, 8.049, 17.437], [6.499, 3.457, 7.246], [7.624, 4.631, 7.29], [4.256, 3.054, 6.092], [7.015, 5.874, 6.467], [8.949, 10.359, 5.55], [4.573, 5.915, 16.218], [7.37, 8.236, 5.425], [9.432, 0.558, 11.728], [3.783, 0.12, 7.12], [2.117, 4.129, 9.646], [3.461, 9.398, 6.089], [7.619, 8.429, 11.721], [7.291, 8.768, 8.631], [8.755, 1.414, 7.616], [9.212, 4.662, 13.336], [8.367, 3.399, 12.695], [7.162, 3.9, 9.982], [7.045, 3.167, 13.502], [4.486, 4.268, 11.649], [2.096, 7.242, 5.22], [6.136, 8.044, 7.741], [7.091, 1.838, 5.487], [4.474, 1.03, 14.51], [9.135, 4.276, 6.836], [0.604, 6.722, 5.707], [6.324, 7.329, 6.277], [3.176, 3.6, 8.472], [2.409, 1.444, 12.904], [0.35, 10.507, 12.211], [7.165, 2.324, 9.54], [7.843, 4.937, 8.854], [9.776, 2.42, 5.341], [7.616, 8.131, 10.087], [1.616, 8.37, 9.107], [1.421, 3.504, 6.506], [3.222, 7.095, 7.543], [8.189, 3.996, 11.192], [3.409, 7.758, 6.064], [8.639, 8.682, 7.672], [8.54, 6.158, 13.723], [4.869, 7.239, 5.556], [3.835, 8.21, 10.606], [10.0, 7.893, 5.442], [8.78, 8.806, 6.023], [2.439, 10.413, 10.711], [7.026, 10.352, 8.879], [5.663, 4.214, 10.494], [3.636, 2.141, 13.749], [4.684, 5.54, 12.627], [0.716, 3.492, 9.77], [5.224, 0.85, 6.896], [3.758, 9.966, 8.581], [4.573, 2.951, 12.633], [3.054, 4.136, 10.987], [0.204, 5.249, 5.086], [0.657, 6.54, 7.324], [2.912, 9.174, 9.747], [5.748, 2.313, 6.374], [9.242, 0.786, 10.13], [6.152, 3.007, 16.196], [6.106, 2.742, 19.878], [8.02, 2.867, 23.668], [1.831, 6.77, 16.015], [7.823, 6.398, 18.07], [7.273, 2.517, 17.735], [5.114, 8.054, 19.437], [1.093, 9.935, 20.094], [0.983, 2.939, 20.056], [2.77, 6.371, 23.662], [10.275, 8.17, 19.568], [10.462, 2.87, 23.611], [9.249, 5.596, 16.956], [8.022, 6.365, 23.663], [2.764, 9.87, 23.666], [10.416, 8.122, 21.654], [9.167, 8.118, 23.241], [6.179, 7.666, 17.45], [6.58, 9.866, 22.141], [8.506, 1.191, 16.744], [9.168, 1.116, 23.243], [1.074, 6.437, 20.022], [7.693, 4.613, 21.851], [6.311, 9.708, 20.0], [0.601, 0.857, 17.87], [3.914, 1.118, 23.241], [5.166, 1.117, 21.656], [7.695, 1.114, 21.855], [5.303, 4.654, 19.45], [5.166, 8.116, 21.654], [3.914, 8.119, 23.238], [3.916, 4.619, 23.243], [10.22, 1.39, 19.604], [9.128, 6.368, 19.569], [2.805, 10.603, 16.54], [1.33, 6.371, 22.135], [9.635, 10.125, 17.166], [6.435, 6.458, 19.937], [6.58, 6.365, 22.14], [7.694, 8.118, 21.853], [5.166, 4.617, 21.658], [10.417, 1.118, 21.655], [4.658, 8.225, 14.971], [10.463, 6.37, 23.608], [2.938, 5.8, 17.632], [3.348, 1.378, 18.776], [3.994, 4.064, 18.046], [2.444, 8.122, 21.847], [2.445, 1.121, 21.85], [6.862, 4.61, 18.158], [6.579, 2.864, 22.141], [10.397, 7.16, 16.278], [1.328, 9.871, 22.136], [5.902, 1.052, 17.844], [5.058, 0.817, 19.625], [10.458, 9.871, 23.61], [1.331, 2.87, 22.138], [2.769, 2.87, 23.667], [10.612, 9.212, 15.651], [3.962, 6.298, 19.336], [8.956, 8.137, 17.559], [9.083, 2.942, 18.963], [5.205, 9.866, 23.608], [9.167, 4.615, 23.238], [5.211, 2.866, 23.615], [5.213, 6.37, 23.614], [8.015, 9.867, 23.674], [2.445, 4.62, 21.851], [3.825, 9.562, 19.654], [10.54, 4.713, 19.448], [10.417, 4.616, 21.653], [2.324, 10.124, 18.43], [9.132, 1.933, 12.558], [9.754, 6.892, 14.459], [7.168, 6.003, 14.523], [5.626, 4.452, 14.639], [0.313, 3.323, 15.587], [9.234, 10.071, 19.216], [1.238, 4.805, 17.888], [6.163, 8.724, 12.279], [5.2, 0.748, 10.938], [9.964, 5.931, 10.438], [4.107, 1.991, 16.677], [6.981, 0.32, 14.513], [0.963, 8.478, 17.985], [4.345, 7.743, 12.653], [2.413, 8.941, 15.339], [2.56, 9.26, 13.107]]}, "notes_on_the_results": {"known_limit": "Where our DFT code holds a lanthanide's 4f shell in the core, it uses pslibrary's PAW files with an added f projector. That projector was set by agreement with VASP, so a repeat in VASP isn't wholly independent. "}, "run_times": ["melt and quench of 2 cells with the learned potential PET-MAD, 64 runs (160 atoms): 2,003 to 4,885 s each on 4 vCPUs (AMD EPYC, Intel Xeon).", "r²SCAN relaxation in our DFT code, 125 runs (160 atoms): 117 to 984 s each on 16 vCPUs (AMD EPYC, Intel Xeon).", "HSE06 single point in our DFT code, 4 runs (160 atoms): 508 to 634 s each on 16 vCPUs (AMD EPYC)."]}